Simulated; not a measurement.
{"formula": "C14H18ClNO2", "space_group": "P-1", "property": "band gap", "method": {"name": "HSE06, without phonons or spin–orbit coupling, but for the values that name the coupling", "program": "dft", "known_error": "In our tests on crystals of molecules or rare-gas atoms, HSE06's gap was 2 to 4.6 eV narrower than our G₀W₀'s and 3.8 narrower than one measured band gap, though 0.3 above one edge of absorption."}, "notes": ["Coordinates of k are in the reciprocal axes of the conventional cell."], "values": {"band_gap_eV": 4.72, "gap_type": "indirect, but nearly direct", "valence_top_at": "zone-boundary point k = (0.5, 0, 0.5)", "conduction_bottom_at": "zone-boundary point k = (0.5, 0.5, 0)", "least_direct_gap_eV": 4.74, "least_direct_gap_at": "zone-boundary point k = (0.5, 0.5, 0.5)", "band_gap_with_spin_orbit_eV": 4.72}, "structure": {"cell": {"a": 5.271, "b": 9.919, "c": 13.544, "alpha": 68.54, "beta": 83.62, "gamma": 82.84}, "sites": [["C", "2i", 0.0269, 0.2174, 0.3616], ["C", "2i", 0.0184, 0.8281, 0.7307], ["C", "2i", 0.0228, 0.6938, 0.8339], ["C", "2i", 0.0406, 0.7291, 0.9323], ["C", "2i", 0.0506, 0.7894, 0.1172], ["C", "2i", 0.1556, 0.1527, 0.9456], ["C", "2i", 0.1588, 0.1837, 0.0375], ["C", "2i", 0.1318, 0.6378, 0.5349], ["C", "2i", 0.174, 0.5433, 0.7218], ["C", "2i", 0.221, 0.5753, 0.8194], ["C", "2i", 0.2461, 0.6747, 0.9966], ["C", "2i", 0.2524, 0.7038, 0.089], ["C", "2i", 0.2556, 0.9084, 0.7077], ["C", "2i", 0.4604, 0.108, 0.5868], ["H", "2i", 0.0504, 0.412, 0.4541], ["H", "2i", 0.0303, 0.1239, 0.4359], ["H", "2i", -0.0119, 0.4961, 0.7347], ["H", "2i", 0.1429, 0.0945, 0.2619], ["H", "2i", 0.1668, 0.3462, 0.158], ["H", "2i", 0.1244, 0.7357, 0.4636], ["H", "2i", 0.2177, 0.2603, 0.3456], ["H", "2i", 0.2093, 0.4757, 0.8895], ["H", "2i", 0.2873, 0.5607, 0.5225], ["H", "2i", 0.3108, 0.0852, 0.9224], ["H", "2i", 0.3212, 0.1409, 0.0862], ["H", "2i", 0.3217, 0.4622, 0.7089], ["H", "2i", 0.4068, 0.6099, 0.9742], ["H", "2i", 0.4143, 0.6096, 0.8104], ["H", "2i", 0.4126, 0.6611, 0.1385], ["H", "2i", 0.3605, 0.9578, 0.4185], ["H", "2i", 0.4273, 0.1913, 0.5095], ["H", "2i", 0.4685, 0.1562, 0.6469], ["O", "2i", 0.2481, 0.0199, 0.6138], ["O", "2i", 0.4298, 0.8824, 0.7649], ["N", "2i", 0.1742, 0.6739, 0.626], ["Cl", "2i", 0.0575, 0.8222, 0.2346]], "relaxed_in": "r²SCAN+rVV10", "starting_structure": "a measured one from the Crystallography Open Database"}, "ground_state": {"method": "r²SCAN+rVV10", "program": "dft", "energy_above_hull_meV_per_atom": 193, "band_gap_eV": 3.71, "magnetic_order": "none"}, "notes_on_the_results": {"notes": ["Spin–orbit coupling doesn't change the gap in r²SCAN on this structure, and so is taken not to change HSE06's.", "The remaining notes are on the crystal's structure and ground state.", "Its volume ends 7% smaller than in the measured structure from which it began. The calculation leaves out thermal and zero-point expansion."]}, "run_times": {"this_property": ["HSE06 single point with band energies (72 atoms, 12 k-points, bands at 5 k-points): 35 s on 32 vCPUs (Intel Xeon).", "r²SCAN single point, 2 runs (72 atoms): 15 s (24 k-points) and 39 s (80 k-points) on 16 vCPUs (Intel Xeon).", "r²SCAN single point with band energies, 2 runs (72 atoms, 24 k-points): 29 s (bands at 81 k-points) and 38 s (bands at 51 k-points) on 16 vCPUs.", "r²SCAN+SOC single point with band energies (72 atoms, 24 k-points, with a search for the band edges over many further k-points): 77 s on 16 vCPUs (Intel Xeon).", "Together these used 71 vCPU-minutes.", "Of these, the runs added for a study of the band edges with spin–orbit coupling (methods run: r²SCAN, r²SCAN+SOC) used 53 vCPU-minutes.", "A calculation may also rest on runs that weren't added for it."]}}